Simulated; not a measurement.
{"formula": "HfPdPt6", "space_group": "P4/mmm", "property": "optical response and colour of a metal", "method": {"name": "r²SCAN", "program": "dft", "known_error": "In our tests on 21 metals, its reflectance near 633 nm missed the measured one by 4 percentage points in the median, but by 19 to 28 in copper, TiN and AuAl₂, and in an earlier test by 38 in VN."}, "notes": ["The spectrum is that of independent particles, without local fields or spin–orbit coupling. The free electrons' damping isn't calculated, but taken as 0.1 eV. The transitions between bands are smeared by 0.1 eV, and their lifetimes, which would smooth peaks and dips, are left out.", "A reflectance is a flat surface's at normal incidence, and the colour is that of its mirror reflection in daylight. They and ε are means over polarisations. The film is free-standing and has that mean ε, and the sunlight is AM1.5G. The sphere is far smaller than the wavelength, and a value for a range is a mean over photon energy. The dip is the lowest clear local minimum from 390 to 750 nm, and its place is only rough.", "The lowest plasmon is taken as the first energy at which ε₁ rises through zero with an ε₂ under 2, or under 5 if that zero is sharp."], "structure": {"cell": {"a": 5.609, "c": 3.976}, "sites": [["Hf", "1a", 0, 0, 0], ["Pd", "1c", 0.5, 0.5, 0], ["Pt", "2f", 0, 0.5, 0], ["Pt", "4k", 0.2502, 0.2502, 0.5]], "relaxed_in": "r²SCAN", "starting_structure": "a calculated one from the Alexandria database"}, "values": {"unscreened_plasma_energy_of_free_electrons_eV": 5.28, "least_unscreened_plasma_energy_over_polarisations_eV": 5.02, "polarisation_of_plasmon_and_onset": "none, as they are those of the mean ε", "lowest_plasmon_eV": null, "interband_onset_eV": null, "reflectance_percent": {"450 nm": 63, "550 nm": 62, "633 nm": 54, "650 nm": 54}, "permittivity_at_633_nm": {"ε1": 4.3, "ε2": 23}, "dip_in_reflectance": {"wavelength_nm": 630, "reflectance_percent": 54}, "interband_ε2": {"0.5 eV": 98, "0.75 eV": 93, "1 eV": 43, "1.25 eV": 27, "1.5 eV": 23, "2 eV": 24, "3 eV": 16, "5 eV": 9.2}, "colour_CIELAB": {"L*": 82, "a*": -5, "b*": -3, "C*": 5}, "sunlight_absorbed_by_an_opaque_piece_percent": 34, "daylight_through_a_10_nm_film_percent": 14, "width_of_hyperbolic_range_eV": 0.0, "absorption_of_a_small_sphere_in_water_um2_per_um3": {"400 to 700 nm": 11, "700 to 1350 nm": 4.6}, "mean_interband_ε2_from_800_to_2500_nm": 55}, "ground_state": {"method": "r²SCAN", "program": "dft", "energy_above_hull_meV_per_atom": 0, "magnetic_order": "none"}, "notes_on_the_results": {"notes": ["The free electrons' plasma energy is 5.28 eV (5.4 across c and 5.0 along c). The mean ε₁ first rises through zero at 1.83 eV, but with an ε₂ of 21 that is too damped to count as a plasmon. The mean ε has no plasmon up to 24 eV.", "Up to 8 eV, the mean ε₂ of the transitions between bands has a local peak of 33 at 2.2 eV. It is already over 1 at 0.3 eV, the lowest energy that is looked at, so no onset is given.", "Between 0.5 and 5 eV, a small sphere of it in water absorbs with its most prominent peak at 1.88 eV, where its cross-section for each volume is 8.8 μm² per μm³ and ε is −1.3 + 21i for the polarisation that absorbs most. By 5 eV that cross-section has risen further, to 58. The sphere's plasmon needs ε₁ near −3.5 and a small ε₂.", "From 1.69 eV to 1.91 eV, ε₁ is negative for one polarisation and positive for another. But to count as hyperbolic it has to be larger in size than ε₂ in both, and no such range is 0.05 eV wide. Within that stretch it comes nearest at 1.79 eV, where ε is −3.9 + 22i across c and 3.8 + 22i along c."]}, "run_times": {"this_property": ["r²SCAN single point with independent-particle optics (8 atoms, 448 k-points, 112-point k-mesh for the optics, 157 bands, k·p interpolation between the k-points): 73 s on 4 vCPUs (AMD EPYC)."]}}